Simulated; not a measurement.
{"formula": "KSi2O4(OH)", "space_group": "C2/m", "property": "elastic stiffness", "method": {"name": "r²SCAN, from the stresses under strains of about 1% with the atoms relaxed, at 0 K", "program": "dft", "known_error": "In our tests of r²SCAN on semiconductors and insulators without moments, the bulk modulus was typically 6% from the measured one (167 crystals), and the shear modulus 4%, mostly too high (57)."}, "notes": ["The constants are the independent ones, in Voigt's notation, with x along a and y in the plane of a and b.", "The first three moduli are a polycrystal's, as Hill's means of Reuss's and Voigt's bounds, and they give the sound speeds and the Debye temperature. The hydrostatic bulk modulus is a single crystal's, in the limit of zero pressure. The minimum conductivity is Cahill's estimate of what vibrations alone would carry in the same solid fully disordered, at high temperature, and isn't the crystal's.", "An elastically stable crystal can still have unstable vibrations.", "The remaining notes are on the crystal's structure and ground state.", "The gap in r²SCAN is typically 20 to 30% too narrow, by our tests."], "structure": {"cell": {"a": 14.503, "b": 8.386, "c": 9.708, "beta": 123.23}, "sites": [["K", "2a", 0, 0, 0], ["K", "2c", 0, 0, 0.5], ["K", "4i", 0.3141, 0, 0.4779], ["H", "8j", 0.0856, 0.2323, 0.3026], ["Si", "8j", 0.0938, 0.3142, 0.7904], ["Si", "8j", 0.1947, 0.3152, 0.1739], ["O", "4i", 0.3179, 0, 0.7865], ["O", "4i", 0.3854, 0, 0.2354], ["O", "8j", 0.03, 0.2581, 0.3423], ["O", "8j", 0.1216, 0.2869, 0.9746], ["O", "8j", 0.1576, 0.1969, 0.2608], ["O", "8j", 0.1752, 0.2073, 0.7617]], "relaxed_in": "r²SCAN", "starting_structure": "a calculated one from the Materials Project"}, "values": {"bulk_modulus_GPa": 33.6, "shear_modulus_GPa": 16.6, "young_modulus_GPa": 42.8, "poisson_ratio": 0.29, "elastically_stable": true, "elastic_constants_GPa": {"C11": 73.6, "C12": 16.1, "C13": 13.8, "C22": 64.6, "C23": 26.8, "C33": 55.4, "C44": 23.8, "C55": 11.8, "C66": 12.9, "C15": 0.7, "C25": 5.6, "C35": 3.1, "C46": 9.0}, "density_g_per_cm3": 2.37, "hydrostatic_bulk_modulus_GPa": 33.1, "bulk_modulus_bounds_GPa": [33.1, 34.1], "shear_modulus_bounds_GPa": [14.4, 18.8], "universal_anisotropy_index": 1.6, "bulk_over_shear_modulus": 2.02, "young_moduli_along_x_y_z_GPa": [68.4, 48.9, 43.5], "linear_compressibilities_along_x_y_z_per_TPa": [9.5, 8.89, 11.8], "longitudinal_sound_speed_km_per_s": 4.85, "transverse_sound_speed_km_per_s": 2.65, "mean_sound_speed_km_per_s": 2.95, "debye_temperature_K": 367, "minimum_lattice_thermal_conductivity_W_per_m_K": 0.99}, "measured": ["Measured on K2Si4O9(H2O) (phase not stated): density 2.417 g/cm³ (orthorhombic).", "Measured on KHSi2O5 (phase not stated): density 2.417 g/cm³ (288 K).", "Measured on K2Si4O9(H2O) (orthorhombic): density 2.417 g/cm³ (listed as specific gravity)."], "ground_state": {"method": "r²SCAN", "program": "dft", "energy_above_hull_meV_per_atom": 0, "magnetic_order": "none"}, "run_times": {"this_property": ["r²SCAN relaxation in a fixed cell for the elastic constants, 9 runs (36 atoms, 45 k-points): from 19 s (5 steps) to 75 s (8 steps) on 16 vCPUs (AMD EPYC), summing to 5.7 min."]}}